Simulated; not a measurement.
{"formula": "LaBi2O4Cl", "space_group": "P4/mmm", "property": "spin–orbit splittings at the band edges", "method": {"name": "r²SCAN with spin–orbit coupling", "program": "dft", "known_error": "In our tests on 11 semiconductors with no atom heavier than tellurium, r²SCAN's split-off energies were typically 5% under the measured ones (in Carrier and Wei, arXiv:cond-mat/0403409), while its gaps are usually too narrow, and its spin splittings have had only one test against measurement (Sakano et al., arXiv:1205.3005)."}, "notes": ["The bands, and so the gap, were made self-consistent with spin–orbit coupling, with no atom moved.", "The crystal has an inversion, which with time reversal keeps every level twofold, so no band's spins are split.", "The remaining notes are on the crystal's structure and ground state.", "The gap in r²SCAN is typically 20 to 30% too narrow, by our tests.", "With spin–orbit coupling a gap in r²SCAN is usually too narrow, so it needn't be nearer the real one than the gap without."], "structure": {"cell": {"a": 3.953, "c": 9.157}, "sites": [["La", "1a", 0, 0, 0], ["Bi", "2h", 0.5, 0.5, 0.2828], ["O", "4i", 0, 0.5, 0.1662], ["Cl", "1b", 0, 0, 0.5]], "relaxed_in": "r²SCAN", "starting_structure": "a calculated one from the Materials Project"}, "values": {"r²SCAN_gap_without_the_coupling_eV": 1.68, "r²SCAN_gap_with_the_coupling_eV": 1.5, "valence_top_at": "R", "conduction_bottom_at": "Γ", "valence_spin_splitting_meV": 0, "valence_spin_splitting_coefficient_α_eV_Å": 0, "conduction_spin_splitting_meV": 0, "conduction_spin_splitting_coefficient_α_eV_Å": 0}, "measured": ["Measured on LaBi2ClO4 (P21/c): band gap 2.79 eV (powder, optical absorption edge)."], "ground_state": {"method": "r²SCAN", "program": "dft", "energy_above_hull_meV_per_atom": 0, "magnetic_order": "none"}, "notes_on_the_results": {"notes": ["Without the coupling, neither edge is a threefold level that lies clear of the other bands, so no split-off energy is given."]}, "run_times": {"this_property": ["r²SCAN+SOC single point with band energies (8 atoms, 64 k-points, with a search for the band edges over many further k-points): 7 s on 16 vCPUs (AMD EPYC)."]}}